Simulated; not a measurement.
{"title": "Selective deposition: binding and first reactions of Ni(dmap)₂ [bis(1-dimethylamino-2-propoxo)nickel] on methylated amorphous SiO₂ (a model of SiOCH), with 2.8 Si–CH₃ and 1.4 OH per nm²", "notation": "A star marks what is bound to the surface. dmap is 1-dimethylamino-2-propoxo.", "series": [{"series": "Selective deposition: Ni(dmap)₂ [bis(1-dimethylamino-2-propoxo)nickel] on each surface", "what_changes": "the surface"}, {"series": "Selective deposition: each precursor on methylated amorphous SiO₂ (a model of SiOCH), with 2.8 Si–CH₃ and 1.4 OH per nm²", "what_changes": "the precursor"}], "method": {"slab": "The slab was cut from a glass that the learned potential PET-MAD-S 1.6 quenched from the melt, and that r²SCAN+rVV10 relaxed to zero stress. Its lower part is held, and the cut bonds there are capped with H or OH. That potential chose which silanols to condense, and CH₃ then took the place of four of the six OH that were left. One OH lies in the open, and the other is sheltered, on a Si that also bears a CH₃. r²SCAN+rVV10 relaxed that, and found none of a learned potential's annealed forms lower. For this record DFT relaxed all but the 34 held atoms of the slab's 109 (Si₂₉C₄H₂₀O₅₆), in a periodic cell of 12.05 by 12.04 Å at 91° (1.45 nm²) that is 35 Å high.", "dft": "Plane-wave PAW DFT, with a cutoff of 540 eV (around which the plane waves fade out), the Γ point alone, Gaussian smearing of 0.01 eV and a dipole correction. Each gas is one molecule in a box, at the same cutoff. Structures were converged on r²SCAN+rVV10's own forces, to 0.03 eV/Å unless a doubt says otherwise, by our optimiser, in which a learned potential only chooses the next point. Each energy is then a single point with a search for lower electronic states, magnetic ones included. The values in HSE06-D3(BJ), optB88-vdW, rev-vdW-DF2 and ωB97M-V are such single points on r²SCAN+rVV10's structures, and not those methods' own minima or saddles.", "search_for_poses": "Poses of the whole molecule were proposed by the learned potential PET-MAD-S 1.6.0 and another learned potential, from 240 starts and by brief heating. DFT relaxed 7 of the lowest. The bound state is the lowest that stayed whole, of those and of the reactions' own starts, and a lower one may exist.", "search_for_reactions": "The sorts of reaction were chosen by rule, from the molecule's groups and the face's sites. Each was searched with the potential PET-MAD (PET-MAD-S 1.6, learned from r²SCAN without spin), with D3(BJ) added, from many docked starts at a few sites of each kind and from the lowest poses, by climbing from half-made bonds and by driving them. A second search with a learned potential proposed further paths. DFT followed the likeliest paths of the likeliest sorts, going by their tops and by how firmly their products are held. A product is its own path's, and a lower one may lie at another site. A saddle has a negative curvature in DFT, and was followed down on both sides. No barrier was searched for between the gas, the bound state and a path's own start. A lower path, or another reaction altogether, may exist.", "warnings": "The optimiser's points go through the program's interface for dynamics, which can warn of a trajectory's energy whenever the search jumps to an unrelated structure. A real change of electronic state at a given structure shows against its single point, and is then listed as a doubt.", "states": "All of these are r²SCAN+rVV10's, unless a key names another method. An atom's number is its place in the cell, and a bonded neighbour is any atom within about 1.3 times the sum of the covalent radii, which at a saddle can be a mere contact. Energies count from the surface before the step, with any arriving gas far away. An imaginary wavenumber is from DFT's curvature along a direction that the optimiser's model gave, so its size is a lower limit. Atoms' moments are Hirshfeld's. A slab's gap and edges are those of the whole thin slab at its k-points, surface states and underside included, so they aren't the material's own. Where a molecule has no bound empty level, its LUMO is a state of its box. The dipole is the whole cell's, and is positive where its positive end is on top. Lists of vibrations hold the other atoms still, and so can give a smaller imaginary one. Positions are those of the molecule and the atoms that hold it, with the vacuum along +z."}, "known_errors": ["This method's transition states missed our check against measurements: r²SCAN+rVV10 put 18 of 19, mostly of small molecules on silicon and metals, lower against the gas than experiments do, and was off by 0.38 eV on average (76% of their mean size, or 3.7 decades in a rate at 250 °C), and rev-vdW-DF2 by 0.30 eV (59%). A second check judged r²SCAN+rVV10's mean errors by pass marks that we fixed beforehand. Its measurements are mostly of small molecules, and its desorptions mostly of weakly bound ones, near 200 K. The 55 free-energy barriers to desorption from metals were 22% off, mostly too high, which passes, but is no better than guessing one value for all (rev-vdW-DF2 was 30% off, mostly too low, and misses). Without Au and Ag r²SCAN+rVV10's error is 32%, which would miss. The 31 on bare oxides and graphite were 18% off, which passes (rev-vdW-DF2 was 29% off, and misses). The 20 prefactors of desorption were 1.5 decades off, mostly too high, which only just passes, but is no better than guessing one value for all. The 16 free-energy barriers to a first reaction on metals were 26% off, mostly too low, which misses (rev-vdW-DF2 was 26% off, mostly too low, and misses). The 14 free-energy barriers to a layer's decomposition on metals were 51% off, mostly too high, which misses, and is no better than guessing one value for all (rev-vdW-DF2 was 50% off, and misses). The worst was four times too high, in a perfect layer that left its fragments no free site, and 3 more layers gave no value. The 10 chances that a precursor reacts at a collision were 4.2 decades off, too high in 8, which misses, and is no better than guessing one value for all (rev-vdW-DF2 was 4.0 decades off, too high in 8, and misses). About half of those references are our estimates from the dose that saturates a face, whereas the calculation is for its best site. The 12 chances that H₂ or CH₄ reacts at a collision with a metal were 1.6 decades off, too high in 12, which passes (rev-vdW-DF2 was 1.0 decades off, too high in 10, and passes). The 43 full layers' densities were 27% off, which misses. On metals the outcome was right for 42 of 43 molecules that react on heating, and 18 of 27 that leave whole, which misses. Another 5 of its slowest cases hadn't ended. No rate was checked for a precursor of Mo, Ru or Hf, on a native oxide, or for any precursor on a layer.", "In r²SCAN+rVV10, 39 bound states moved by 0.02 eV on average (1% of the binding), and by 0.2 eV at most. The tops of 34 fastest reactions moved by 0.11 eV (11% of the barrier): four were lower by 0.1 to 0.5 eV, and three were higher, the worst by 0.8 and 1.2 eV. Once a slower reaction's top fell by 0.5 eV, which made it the fastest. Both searches share their potentials and their rules for sites, so they can miss the same path.", "Outside the rates, energies are electronic ones, extrapolated to no smearing, with no zero-point, thermal or entropy terms and no spin–orbit coupling. They hold for this slab and coverage, and the slab's size wasn't varied for this case.", "The face is one ideal slab, without steps, defects or impurities other than any that its description names, and it carries one such molecule in each cell.", "These are calculated steps on ideal slabs, and no forecast of whether or where a film grows, even where the methods agree. A rule that we built on such steps called 22 of 50 published cases of selective deposition rightly (44%), where always saying “no selectivity” gets 25.", "The SiOCH slab may not be in its lowest form. "], "doubts": ["This is one patch of 1.5 nm² of one glass, whose sites differ from each other and from other patches'. It has strained small rings, and hollows about 5 Å deep. Its methyls are all on top, where a real low-k film also has them inside, and often pores."], "binding": {"value": {"quantity": "adsorption energy, which is negative where it binds. With its sign turned it's the barrier to desorption, if none lies in the way of adsorption", "eV": {"r²SCAN+rVV10": -1.31, "HSE06-D3(BJ)": -1.45, "optB88-vdW": -1.56, "rev-vdW-DF2": -1.2, "ωB97M-V": -1.37}, "agreement": "The slab's 5 methods with dispersion agree on the sign, and span 0.36 eV, or 27% of r²SCAN+rVV10's value."}, "relaxed_poses_above_the_lowest_in_r²SCAN+rVV10_eV": "0.00, 0.00, 0.09, 0.11, 0.49, 0.50, 0.52. These are the relaxations' own energies, before any search for a lower magnetic state.", "held_by": "1 hydrogen bond between its O and the face's H", "shortest_distances_Å": {"its O to the face's H": 1.43}, "states": {"the surface alone": {"bonded_neighbours_Å": {"O106": "H107 0.96, Si71 1.62", "H107": "O106 0.96"}, "bader_charges_e": {"O106": -1.43, "H107": 0.61}, "gap_eV": {"r²SCAN+rVV10": 6.29, "HSE06-D3(BJ)": 7.33}, "band_edges_from_the_vacuum_eV": {"r²SCAN+rVV10": {"highest_filled": -7.73, "lowest_empty": -1.43}, "HSE06-D3(BJ)": {"highest_filled": -8.57, "lowest_empty": -1.24}}, "dipole_e_Å": -0.13}, "the free molecule": {"bonded_neighbours_Å": {"Ni110": "O130 1.83, O111 1.83, N115 1.92, N134 1.92", "O111": "C112 1.39, Ni110 1.83"}, "bader_charges_e": {"Ni110": 0.94, "O111": -1.13}, "homo_lumo_gap_eV": {"r²SCAN+rVV10": 2.04, "HSE06-D3(BJ)": 4.26}}, "the bound molecule": {"bonded_neighbours_Å": {"O106": "H107 1.04, Si71 1.59", "H107": "O106 1.04", "Ni110": "O130 1.82, O111 1.87, N115 1.93, N134 1.94", "O111": "C112 1.41, Ni110 1.87"}, "bader_charges_e": {"O106": -1.54, "H107": 0.67, "Ni110": 0.96, "O111": -1.14, "sum over the atoms from the gas": 0.09}, "gap_eV": {"r²SCAN+rVV10": 2.06, "HSE06-D3(BJ)": 4.24}, "dipole_e_Å": 0.26}}, "vibrations": {"method": "r²SCAN+rVV10, harmonic, with imaginary wavenumbers written as negative", "moving_atoms": "C10H25N2NiO2", "zero_point_energy_less_the_reactants_eV": 0.03, "wavenumbers_per_cm": [3172, 3147, 3144, 3141, 3121, 3114, 3114, 3100, 3099, 3095, 3095, 3093, 3088, 3077, 3020, 3009, 2995, 2986, 2984, 2982, 2981, 2974, 2883, 2836, 2148, 1508, 1499, 1498, 1493, 1491, 1490, 1489, 1486, 1481, 1475, 1475, 1473, 1470, 1465, 1450, 1441, 1425, 1410, 1401, 1399, 1386, 1377, 1352, 1349, 1331, 1328, 1298, 1295, 1272, 1266, 1249, 1215, 1210, 1201, 1197, 1160, 1158, 1118, 1114, 1104, 1103, 1097, 1094, 1081, 1024, 1022, 1009, 998, 961, 952, 931, 926, 879, 872, 849, 841, 675, 639, 558, 546, 521, 513, 500, 498, 438, 431, 414, 385, 374, 324, 320, 303, 299, 287, 278, 275, 267, 265, 258, 232, 216, 214, 194, 156, 149, 142, 110, 84, 80, 68, 57, 49, 41, 28, 16]}, "positions_Å": "Si71 10.33 0.72 14.55; O106 11.16 0.98 15.87; H107 11.72 0.29 16.42; Ni110 14.17 -0.45 18.05; O111 12.51 -0.61 17.22; C112 11.68 -1.45 18.00; C113 10.41 -1.84 17.27; C114 12.53 -2.65 18.33; N115 13.83 -2.16 18.87; C116 13.74 -1.98 20.33; C117 14.92 -3.11 18.56; H118 11.40 -0.93 18.94; H119 10.64 -2.31 16.32; H120 9.83 -2.55 17.87; H121 9.78 -0.96 17.10; H122 12.73 -3.19 17.40; H123 12.07 -3.34 19.04; H124 13.58 -2.95 20.82; H125 12.91 -1.32 20.56; H126 14.67 -1.53 20.67; H127 15.01 -3.20 17.48; H128 15.85 -2.71 18.96; H129 14.70 -4.09 19.00; O130 15.75 -0.39 18.94; C131 16.25 0.91 19.06; C132 17.73 0.87 19.40; C133 15.98 1.59 17.74; N134 14.56 1.32 17.36; C135 14.43 1.49 15.90; C136 13.65 2.26 18.04; H137 15.73 1.46 19.87; H138 17.87 0.33 20.34; H139 18.15 1.87 19.51; H140 18.27 0.33 18.62; H141 16.16 2.68 17.74; H142 16.61 1.13 16.98; H143 13.40 1.31 15.60; H144 14.71 2.51 15.62; H145 15.10 0.79 15.41; H146 12.63 2.04 17.74; H147 13.75 2.16 19.12; H148 13.89 3.29 17.74"}, "reactions": [{"sort": "exchange of its dmap with the face's O–H", "equation": "O–H* + Ni(dmap)₂ → O–Ni(dmap)* + Hdmap", "reacting_bonds": {"where_the_path's_search_began": "at an OH bonded to one Si, with that group's own hydrogen", "bonds_to_form": ["H107–O111", "Ni110–O106"], "bonds_to_break": ["O106–H107"], "bonds_free_to_break_or_stay": ["Ni110–O111", "Ni110–N115"]}, "outcome": "One saddle was found on the path.", "doubts": ["Some of these results are doubtful; see the notes after them."], "values": [{"quantity": "barrier, from the bound molecule to the highest saddle", "eV": {"r²SCAN+rVV10": 0.42, "HSE06-D3(BJ)": 0.25, "optB88-vdW": 0.8, "rev-vdW-DF2": 0.87, "ωB97M-V": 0.31}, "agreement": "The slab's 5 methods with dispersion span 0.62 eV, or 148% of r²SCAN+rVV10's value."}, {"quantity": "energy of the highest saddle, from the reactants apart", "eV": {"r²SCAN+rVV10": -0.89, "HSE06-D3(BJ)": -1.2, "optB88-vdW": -0.76, "rev-vdW-DF2": -0.34, "ωB97M-V": -1.06}, "agreement": "The slab's 5 methods with dispersion agree on the sign, and span 0.86 eV, or 97% of r²SCAN+rVV10's value."}, {"quantity": "reaction energy with all the products on the surface, from the reactants apart", "eV": {"r²SCAN+rVV10": -1.14, "HSE06-D3(BJ)": -1.47, "optB88-vdW": -0.9, "rev-vdW-DF2": -0.44, "ωB97M-V": -1.47}, "agreement": "The slab's 5 methods with dispersion agree on the sign, and span 1.03 eV, or 90% of r²SCAN+rVV10's value."}, {"quantity": "reaction energy with the by-product in the gas, from the reactants apart", "eV": {"r²SCAN+rVV10": 0.22, "HSE06-D3(BJ)": -0.22, "optB88-vdW": 0.33, "rev-vdW-DF2": 0.55, "ωB97M-V": 0.02}, "agreement": "The slab's 5 methods with dispersion disagree on the sign, and span 0.77 eV, or 350% of r²SCAN+rVV10's value."}, {"quantity": "desorption energy of the by-product, which includes the surface's relaxation afterwards, with no barrier searched for", "eV": {"r²SCAN+rVV10": 1.36, "HSE06-D3(BJ)": 1.24, "optB88-vdW": 1.23, "rev-vdW-DF2": 0.99, "ωB97M-V": 1.49}, "agreement": "The slab's 5 methods with dispersion agree on the sign, and span 0.50 eV, or 37% of r²SCAN+rVV10's value."}], "notes": ["HSE06-D3(BJ)'s values are less sure, since the program warned of the path's start, the saddle and the path's end (dispersion reference change).", "optB88-vdW's values are less sure, since the program warned of the saddle (changed spin).", "In optB88-vdW the atoms' moments differ much from r²SCAN+rVV10's in the path's start and the saddle.", "rev-vdW-DF2's values are less sure, since the program warned of the saddle (changed spin).", "In rev-vdW-DF2 the atoms' moments differ much from r²SCAN+rVV10's in the path's start and the saddle."], "states": [{"state": "the path's start", "is": "a minimum", "energy_eV": -0.92, "lengths_Å": {"H107–O111": 1.48, "Ni110–O106": 3.01, "O106–H107": 1.04, "Ni110–O111": 1.91, "Ni110–N115": 2.09}, "bonded_neighbours_Å": {"O106": "H107 1.04, Si71 1.58", "H107": "O106 1.04", "Ni110": "O130 1.83, O111 1.91, N134 2.08, N115 2.09", "O111": "C112 1.41, Ni110 1.91", "N115": "C117 1.47, C116 1.47, C114 1.48, Ni110 2.09"}, "bader_charges_e": {"O106": -1.55, "H107": 0.66, "Ni110": 1.13, "O111": -1.17, "N115": -1.05, "sum over the atoms from the gas": 0.09}, "moments_muB": {"cell": 2.0, "Ni110": 1.56, "O130": 0.17}, "gap_eV": {"r²SCAN+rVV10": 1.55, "HSE06-D3(BJ)": 3.87}, "dipole_e_Å": 0.04}, {"state": "the saddle", "is": "a saddle", "energy_eV": -0.89, "lengths_Å": {"H107–O111": 1.24, "Ni110–O106": 2.69, "O106–H107": 1.17, "Ni110–O111": 1.98, "Ni110–N115": 2.08}, "angles_deg": {"O106–H107–O111": 161, "Ni110–O111–H107": 85, "H107–O106–Ni110": 55, "O111–Ni110–O106": 59, "N115–Ni110–O106": 87}, "imaginary_wavenumber_per_cm": 278, "bonded_neighbours_Å": {"O106": "H107 1.17, Si71 1.58", "H107": "O106 1.17, O111 1.24", "Ni110": "O130 1.84, O111 1.98, N134 2.07, N115 2.08", "O111": "H107 1.24, C112 1.42, Ni110 1.98", "N115": "C117 1.47, C116 1.47, C114 1.48, Ni110 2.08"}, "bader_charges_e": {"O106": -1.56, "H107": 0.64, "Ni110": 1.15, "O111": -1.17, "N115": -1.05}, "moments_muB": {"cell": 2.0, "Ni110": 1.57, "O130": 0.18}, "gap_eV": {"r²SCAN+rVV10": 1.77, "HSE06-D3(BJ)": 4.06}, "dipole_e_Å": 0.16}, {"state": "the path's end", "is": "a minimum", "energy_eV": -1.14, "lengths_Å": {"H107–O111": 0.99, "Ni110–O106": 2.01, "O106–H107": 1.78, "Ni110–O111": 2.14, "Ni110–N115": 2.16}, "bonded_neighbours_Å": {"O106": "Si71 1.57, Ni110 2.01", "H107": "O111 0.99", "Ni110": "O130 1.86, O106 2.01, O111 2.14, N134 2.12, N115 2.16", "O111": "H107 0.99, C112 1.44, Ni110 2.14", "N115": "C117 1.47, C116 1.47, C114 1.47, Ni110 2.16"}, "bader_charges_e": {"O106": -1.57, "H107": 0.62, "Ni110": 1.2, "O111": -1.15, "N115": -1.04}, "moments_muB": {"cell": 2.0, "Ni110": 1.6, "O130": 0.15}, "gap_eV": {"r²SCAN+rVV10": 2.13, "HSE06-D3(BJ)": 4.35}, "dipole_e_Å": 0.31}, {"state": "the surface after the step", "is": "a minimum", "lengths_Å": {"Ni110–O106": 1.8}, "bonded_neighbours_Å": {"O106": "Si71 1.58, Ni110 1.80", "Ni110": "O130 1.77, O106 1.80, N134 2.04"}, "bader_charges_e": {"O106": -1.52, "Ni110": 1.11}, "moments_muB": {"cell": 2.0, "Ni110": 1.55, "O130": 0.2}, "gap_eV": {"r²SCAN+rVV10": 1.98, "HSE06-D3(BJ)": 4.17}, "band_edges_from_the_vacuum_eV": {"r²SCAN+rVV10": {"highest_filled": -5.19, "lowest_empty": -3.22}, "HSE06-D3(BJ)": {"highest_filled": -6.27, "lowest_empty": -2.1}}, "dipole_e_Å": 0.1}, {"state": "the leaving gas", "is": "a molecule of C₅H₁₃NO", "lengths_Å": {"H107–O111": 0.97}, "bonded_neighbours_Å": {"H107": "O111 0.97", "O111": "H107 0.97, C112 1.42", "N115": "C117 1.45, C116 1.45, C114 1.46"}, "bader_charges_e": {"H107": 0.57, "O111": -1.14, "N115": -1.05}, "homo_lumo_gap_eV": {"r²SCAN+rVV10": 5.39, "HSE06-D3(BJ)": 5.8}}], "vibrations_at_its_top": {"method": "r²SCAN+rVV10, harmonic, with imaginary wavenumbers written as negative", "moving_atoms": "C10H25N2NiO2", "zero_point_energy_less_the_reactants_eV": -0.08, "wavenumbers_per_cm": [3154, 3148, 3146, 3132, 3117, 3109, 3109, 3099, 3097, 3096, 3089, 3085, 3084, 3073, 3022, 3008, 2993, 2981, 2973, 2971, 2970, 2966, 2962, 2877, 1501, 1500, 1496, 1492, 1492, 1490, 1489, 1482, 1481, 1477, 1471, 1471, 1470, 1467, 1465, 1449, 1447, 1427, 1422, 1394, 1391, 1390, 1377, 1374, 1345, 1338, 1326, 1321, 1296, 1293, 1277, 1273, 1214, 1212, 1194, 1193, 1152, 1149, 1120, 1116, 1114, 1097, 1094, 1092, 1042, 1039, 1031, 1019, 957, 949, 923, 922, 870, 863, 854, 848, 634, 591, 560, 547, 513, 493, 488, 480, 458, 427, 414, 394, 384, 316, 309, 304, 298, 282, 276, 267, 254, 247, 240, 236, 201, 181, 170, 161, 160, 145, 116, 94, 79, 72, 62, 55, 46, 33, 29, -128]}, "positions_Å": {"the saddle": "Si71 10.35 0.73 14.57; O106 11.27 0.80 15.85; H107 11.24 1.31 16.90; Ni110 13.10 0.44 17.80; O111 11.53 1.61 18.07; C112 10.62 0.98 18.96; C113 9.26 1.63 18.87; C114 10.53 -0.50 18.60; N115 11.88 -1.09 18.51; C116 12.35 -1.54 19.83; C117 11.91 -2.21 17.56; H118 11.02 1.09 19.98; H119 9.33 2.70 19.08; H120 8.87 1.50 17.86; H121 8.55 1.18 19.58; H122 10.06 -0.59 17.62; H123 9.92 -1.06 19.33; H124 11.71 -2.35 20.20; H125 12.32 -0.71 20.53; H126 13.38 -1.86 19.74; H127 11.25 -3.02 17.88; H128 11.59 -1.86 16.58; H129 12.93 -2.58 17.49; O130 14.62 -0.22 18.61; C131 15.80 0.49 18.36; C132 16.99 -0.45 18.33; C133 15.66 1.24 17.04; N134 14.33 1.88 16.95; C135 14.05 2.26 15.56; C136 14.26 3.06 17.82; H137 15.97 1.22 19.18; H138 17.10 -0.95 19.29; H139 17.92 0.08 18.11; H140 16.83 -1.21 17.56; H141 16.46 1.98 16.89; H142 15.73 0.51 16.23; H143 13.05 2.68 15.49; H144 14.78 3.00 15.20; H145 14.10 1.38 14.94; H146 13.26 3.47 17.79; H147 14.49 2.78 18.85; H148 14.98 3.83 17.49", "the surface after the step": "Si71 10.36 0.70 14.54; O106 11.27 0.85 15.82; Ni110 12.62 0.09 16.73; O130 13.61 -0.94 17.79; C131 14.80 -0.36 18.28; C132 15.88 -1.42 18.41; C133 15.24 0.76 17.33; N134 14.06 1.54 16.90; C135 14.32 2.27 15.66; C136 13.59 2.45 17.95; H137 14.59 0.06 19.28; H138 15.55 -2.20 19.10; H139 16.81 -0.98 18.79; H140 16.08 -1.87 17.44; H141 15.99 1.42 17.79; H142 15.68 0.31 16.44; H143 13.39 2.71 15.30; H144 15.05 3.07 15.82; H145 14.71 1.59 14.91; H146 12.67 2.93 17.62; H147 13.39 1.89 18.86; H148 14.34 3.22 18.16"}, "notes_on_the_results": {"doubts": ["Another proposed path, which might be lower, came to nothing in DFT. The path has a hump, at which no saddle was found.", "The total spin changes between the reactants apart and the path's start. The crossing between the spin states wasn't calculated, and may lie higher or slow the step."]}}], "rates": {"about": "Rates are by transition-state theory, from each named method's energies on r²SCAN+rVV10's structures, with a value for each temperature. The spread is the range of the methods' logarithms. rev-vdW-DF2 and optB88-vdW are close kin, so their agreement shows little. Gases are ideal, with their translation, rigid rotation, symmetry number and spin. Calculated vibrations are r²SCAN+rVV10's harmonic ones, of the whole molecule and of the surface's light atoms that it engages. A small imaginary one counts as real, and any under 50 cm⁻¹ is raised to that. Every site is taken to cover 0.2 nm², to match the calculated one, to ignore its neighbours and to trap each molecule that strikes it while it's empty. Desorption follows from that by detailed balance. “At once” marks a constant over kT/h, about 10¹³ s⁻¹, where this theory fails and no spread is given. A reaction's rate is how fast an unreacted site is converted for good, if that were its only reaction. A product can fall back until its by-product leaves, or until a further step uses it up, which is assumed to take a second. Only the time that a site spends unreacted is counted, so a rate can exceed that step's. The rate includes the wait for a molecule, so it can't exceed the collisions, and methods that all reach that limit may still differ on the barrier. Tunnelling, other conformers and a weakly bound molecule's free gliding are left out, so the spread isn't the whole error. These are single steps on an ideal face, and not rates of growth.", "celsius": [150, 250, 350, 450], "gas_pressure_Pa": 10, "log10_collisions_with_a_site_per_second": [4.2, 4.2, 4.1, 4.1], "the_whole_molecule": {"vibrations": "calculated", "entropy_of_adsorption_J_per_mol_K_at_250_C_and_1_bar": -209, "desorption": {"log10_prefactor_per_second_at_250_C": 18.8, "arrhenius_activation_energy_eV_at_250_C": {"r²SCAN+rVV10": 1.22, "rev-vdW-DF2": 1.12, "optB88-vdW": 1.48, "HSE06-D3(BJ)": 1.36, "ωB97M-V": 1.29}, "log10_rate_constant_per_second": {"r²SCAN+rVV10": [4.2, 7.0, 8.9, 10.3], "rev-vdW-DF2": [5.5, 8.0, 9.7, 11.0], "optB88-vdW": [1.2, 4.6, 6.8, 8.5], "HSE06-D3(BJ)": [2.6, 5.7, 7.8, 9.3], "ωB97M-V": [3.4, 6.4, 8.4, 9.8], "spread": [4.3, 3.4, 2.9, 2.5]}}, "log10_share_of_sites_taken_if_it_did_not_react": {"r²SCAN+rVV10": [-0.3, -2.9, -4.8, -6.2], "rev-vdW-DF2": [-1.3, -3.9, -5.6, -6.9], "optB88-vdW": [0.0, -0.6, -2.7, -4.4], "HSE06-D3(BJ)": [0.0, -1.5, -3.7, -5.2], "ωB97M-V": [-0.1, -2.2, -4.3, -5.7], "spread": [1.3, 3.3, 2.9, 2.5]}}, "reactions": [{"equation": "O–H* + Ni(dmap)₂ → O–Ni(dmap)* + Hdmap", "vibrations": "calculated", "over_its_transition_state_from_the_bound_molecule": {"log10_prefactor_per_second_at_250_C": 14.0, "arrhenius_activation_energy_eV_at_250_C": {"r²SCAN+rVV10": 0.35, "rev-vdW-DF2": 0.8, "optB88-vdW": 0.74, "HSE06-D3(BJ)": 0.18, "ωB97M-V": 0.25}, "log10_rate_constant_per_second": {"r²SCAN+rVV10": [9.8, 10.6, 11.1, 11.5], "rev-vdW-DF2": [4.5, 6.3, 7.5, 8.4], "optB88-vdW": [5.2, 6.9, 8.0, 8.9], "HSE06-D3(BJ)": [11.8, 12.2, 12.5, 12.7], "ωB97M-V": [11.0, 11.6, 12.0, 12.3], "spread": [7.3, 5.9, 5.0, 4.3]}}, "log10_reverse_rate_constant_per_second": {"r²SCAN+rVV10": [11.0, 11.3, 11.5, 11.7], "rev-vdW-DF2": [12.9, 12.9, 12.8, 12.8], "optB88-vdW": [12.4, 12.5, 12.5, 12.6], "HSE06-D3(BJ)": [10.8, 11.2, 11.4, 11.6], "ωB97M-V": [9.2, 9.9, 10.3, 10.7], "spread": [3.7, 3.0, 2.5, 2.1]}, "desorption_of_its_by_product": {"log10_prefactor_per_second_at_250_C": 19.4, "arrhenius_activation_energy_eV_at_250_C": {"r²SCAN+rVV10": 1.24, "rev-vdW-DF2": 0.87, "optB88-vdW": 1.11, "HSE06-D3(BJ)": 1.12, "ωB97M-V": 1.37}, "log10_rate_constant_per_second": {"r²SCAN+rVV10": [4.6, 7.4, 9.4, 10.7], "rev-vdW-DF2": [9.1, 11.1, 12.4, "at once"], "optB88-vdW": [6.2, 8.8, 10.4, 11.7], "HSE06-D3(BJ)": [6.0, 8.6, 10.3, 11.5], "ωB97M-V": [3.0, 6.2, 8.3, 9.8], "spread": [6.1, 4.9, 4.1, null]}}, "log10_chance_that_a_colliding_molecule_reacts_before_it_leaves": {"r²SCAN+rVV10": [-0.9, -0.5, -0.3, -0.2], "rev-vdW-DF2": [-4.8, -3.5, -2.8, -2.7], "optB88-vdW": [-2.2, -1.4, -0.9, -0.7], "HSE06-D3(BJ)": [0.0, 0.0, 0.0, 0.0], "ωB97M-V": [0.0, 0.0, 0.0, 0.0], "spread": [4.8, 3.5, 2.8, 2.7]}, "log10_rate_per_site_per_second": {"r²SCAN+rVV10": [3.0, 3.6, 3.8, 3.9], "rev-vdW-DF2": [-0.6, 0.6, 1.3, 1.4], "optB88-vdW": [-1.0, 2.6, 3.2, 3.4], "HSE06-D3(BJ)": [4.2, 4.2, 4.1, 4.1], "ωB97M-V": [4.1, 4.1, 4.1, 4.1], "spread": [5.2, 3.6, 2.8, 2.7]}}]}, "run_times": ["placing of the adsorbate's starts, by geometry alone: 8 s on 4 vCPUs (AMD EPYC).", "relaxations with a learned potential, and not DFT, 2 runs (148 atoms): 1 to 51 s each on one shared H100.", "anneals by molecular dynamics, and relaxations with a learned potential, and not DFT, 2 runs (128 to 148 atoms): 30 to 58 s each on one shared H100.", "search for poses with the learned potential PET-MAD-S 1.6.0 and D3 (148 atoms): 3,103 s on 16 vCPUs (AMD EPYC).", "r²SCAN+rVV10 relaxation, with the learned potential PET-MAD choosing the steps, 11 runs (109 to 148 atoms): 38 to 801 s each on 16 vCPUs (AMD EPYC, Intel Xeon).", "r²SCAN+rVV10 single point, with a search for lower electronic states, 11 runs (109 to 148 atoms): 52 to 773 s each on 16 vCPUs (AMD EPYC, Intel Xeon).", "r²SCAN+rVV10 relaxation of a molecule in the DFT code, with the learned potential PET-MAD choosing the steps (39 atoms): 140 s on 16 vCPUs (Intel Xeon).", "r²SCAN+rVV10 single point of a molecule in the DFT code, with a search for lower electronic states (39 atoms): 70 s on 16 vCPUs (AMD EPYC).", "search for the step's paths with the learned potential PET-MAD and D3(BJ) (148 atoms): 7,081 s on 16 vCPUs (AMD EPYC).", "first guesses at the step's saddles with the learned potential PET-MAD and D3(BJ) (148 atoms): 490 s on 16 vCPUs (Intel Xeon).", "searches for saddles and their ends with a learned potential, and not DFT, 3 runs (148 atoms): 8 to 256 s each on one shared H100.", "turning groups about their bonds, with no energies: 3 s on 4 vCPUs (AMD EPYC).", "checks of the proposed structures with the learned potential PET-MAD and D3(BJ) (148 atoms): 344 s on 8 vCPUs (Intel Xeon).", "r²SCAN+rVV10 search for saddles and their ends in the DFT code, with the learned potential PET-MAD choosing the steps, 2 runs (148 atoms): 8,164 to 10,155 s each on 32 vCPUs (AMD EPYC).", "r²SCAN+rVV10 relaxation of a molecule in the DFT code, with the learned potential PET-MAD choosing the steps (20 atoms): 52 s on 8 vCPUs (AMD EPYC).", "r²SCAN+rVV10 single point of a molecule in the DFT code, with a search for lower electronic states (20 atoms): 51 s on 8 vCPUs (AMD EPYC).", "rev-vdW-DF2 single point of a molecule in the DFT code, with a search for lower electronic states (39 atoms): 187 s on 16 vCPUs (Intel Xeon).", "optB88-vdW single point of a molecule in the DFT code, with a search for lower electronic states (39 atoms): 113 s on 16 vCPUs (Intel Xeon).", "HSE06-D3(BJ) single point of a molecule in the DFT code, with a search for lower electronic states, 2 runs (20 to 39 atoms): 27 to 344 s each on 16 vCPUs (AMD EPYC).", "ωB97M-V single point of a molecule in the DFT code, with a search for lower electronic states, 2 runs (20 to 39 atoms): 58 to 1,740 s each on 16 vCPUs (AMD EPYC, Intel Xeon).", "rev-vdW-DF2 single point of a molecule in the DFT code, with a search for lower electronic states (20 atoms): 65 s on 8 vCPUs (Intel Xeon).", "optB88-vdW single point of a molecule in the DFT code, with a search for lower electronic states (20 atoms): 66 s on 8 vCPUs (Intel Xeon).", "rev-vdW-DF2 single point, with a search for lower electronic states, 2 runs (109 to 148 atoms): 49 to 213 s each on 16 vCPUs (AMD EPYC, Intel Xeon).", "optB88-vdW single point, with a search for lower electronic states, 2 runs (109 to 148 atoms): 37 to 272 s each on 16 vCPUs (AMD EPYC, Intel Xeon).", "HSE06-D3(BJ) single point, with a search for lower electronic states (109 atoms): 16 s on one H200.", "ωB97M-V single point, with a search for lower electronic states (109 atoms): 30 s on one H200.", "rev-vdW-DF2 single points on 4 structures in the DFT code, with a search for lower electronic states (148 atoms): 1,194 s on 16 vCPUs (Intel Xeon).", "optB88-vdW single points on 4 structures in the DFT code, with a search for lower electronic states (148 atoms): 661 s on 16 vCPUs (AMD EPYC).", "HSE06-D3(BJ) single points on 4 structures in the DFT code, with a search for lower electronic states (148 atoms): 7,774 s on 16 vCPUs (Intel Xeon).", "a run of the DFT code that needed more memory, 2 runs (128 to 148 atoms): 1,970 to 2,637 s each on 16 vCPUs (Intel Xeon).", "ωB97M-V single points on 4 structures in the DFT code, with a search for lower electronic states (148 atoms): 3,853 s on 32 vCPUs (AMD EPYC).", "r²SCAN+rVV10 force constants by finite differences in the DFT code, 14 runs (39 to 148 atoms): 84 to 6,283 s each on 16 vCPUs (AMD EPYC, Intel Xeon).", "HSE06-D3(BJ) single point, with a search for lower electronic states (148 atoms): 1,107 s on 16 vCPUs (AMD EPYC).", "ωB97M-V single point, with a search for lower electronic states (148 atoms): 1,244 s on 32 vCPUs (Intel Xeon).", "r²SCAN+rVV10 force constants by finite differences in the DFT code (20 atoms): 2,288 s on 8 vCPUs (Intel Xeon)."]}